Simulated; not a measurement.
{"formula": "Y4SbTe3", "space_group": "Pm-3m", "property": "relaxed structure and formation energy", "method": {"name": "r²SCAN+rVV10", "program": "dft", "known_error": "On compounds with a large volume per atom in our tests, it missed measured formation enthalpies by 0.06 eV per atom and volumes by 1.7% on average. Its competing phases and elements may have used one too. Put on one zero, their energies agreed within 0.13 meV per atom in nine of ten, but about one magnetic run in fifty ended in another state."}, "notes": ["A learned potential took the relaxation's first steps, and DFT finished it. No distortion of lower symmetry was looked for, except any that an order of spins or orbitals brings, so the crystal may be unstable against one.", "The values with spin–orbit coupling rest on a further run, with no atom moved. All the others leave it out.", "The hull is built from a list of measured and predicted phases of these elements, in the same method. Most of those were relaxed by a learned potential and then loosely by DFT, which in a few left the potential's cell as it was.", "In our tests the cohesive energies of 22 transition metals missed by 0.4 eV per atom on average, and a compound carries its elements' errors in proportion.", "The states at the Fermi level are averaged over about 0.1 eV.", "A label such as Y1 counts that element's sites, in the structure's order.", "The formation energy is relative to hcp Y (ferromagnetic in r²SCAN+rVV10, unlike the real metal; the moments lower that metal by about 40 meV per Y atom), rhombohedral Sb and trigonal Te.", "Our list of phases has no other structure of this formula, so none was compared."], "values": {"formation_energy_eV_per_atom": -1.539, "energy_above_hull_meV_per_atom": 14, "cohesive_energy_eV_per_atom": 5.0, "band_gap_eV": 0.0, "states_at_fermi_level_per_eV_per_atom": 0.48, "unenhanced_sommerfeld_coefficient_mJ_per_K2_per_mol_of_atoms": 1.13, "density_g_per_cm3": 6.15, "volume_Å3_per_atom": 29.02, "magnetic_order": "none", "formation_energy_with_spin_orbit_eV_per_atom": -1.532, "band_gap_with_spin_orbit_eV": 0.0, "states_at_fermi_level_with_spin_orbit_per_eV_per_atom": 0.48, "dimensions_of_bonding": 3, "is_polar": false, "nearest_neighbours_Å": {"Y–Sb": 3.07, "Y–Te": 3.07}, "neighbours": {"Y1": "6 Te at 3.07 Å [YTe₆ octahedron]", "Y2": "2 Sb at 3.07 Å and 4 Te at 3.07 Å", "Sb": "6 Y at 3.07 Å [octahedron]", "Te": "6 Y at 3.07 Å"}, "lowest_mixture_of_other_formulas": [{"formula": "YTe", "space_group": "P6_3/mmc", "share_of_atoms": 0.5, "formation_energy_eV_per_atom": -1.578, "structure_is_by_analogy": true}, {"formula": "Y2SbTe", "space_group": "R-3m", "share_of_atoms": 0.5, "formation_energy_eV_per_atom": -1.527, "structure_is_by_analogy": true}], "energy_above_that_mixture_meV_per_atom": 14}, "structure": {"cell": {"a": 6.146}, "sites": [["Y", "1a", 0, 0, 0], ["Y", "3c", 0, 0.5, 0.5], ["Sb", "1b", 0.5, 0.5, 0.5], ["Te", "3d", 0.5, 0, 0]], "relaxed_in": "r²SCAN+rVV10", "before_relaxation": {"source": "a calculated one from the Alexandria database", "space_group": "Pm-3m", "cell": {"a": 6.177}, "sites": [["Y", "1a", 0, 0, 0], ["Y", "3c", 0, 0.5, 0.5], ["Sb", "1b", 0.5, 0.5, 0.5], ["Te", "3d", 0.5, 0, 0]]}}, "notes_on_the_results": {"notes": ["Through its 6 Te, Y1 shares edges with 12 Y, and corners with 6 Y (Y–Te–Y 180°). Through its 4 Te, Y2 shares edges with 4 Y, and corners with 12 Y (Y–Te–Y 90 to 180°). That count leaves out Sb.", "The YTe in the mixture lies 35 meV per atom below a measured form, which is in space group Fm-3m (COD 9008769).", "The relaxed crystal is itself among the listed phases, one from Alexandria.", "No lower state came from starting with parallel spins."]}, "run_times": {"relaxation_and_ground_state": ["The learned potential PET-MAD, first guess at the structure, which DFT may not use (8 atoms): 17 s on 4 vCPUs (Intel Xeon).", "r²SCAN+rVV10 single point, 5 runs (8 atoms): from 9 s (54 k-points, spin-polarised) to 14 s (500 k-points) on 4 vCPUs (AMD EPYC), summing to 55 s.", "r²SCAN+rVV10 relaxation (8 atoms, 256 k-points, 4 steps): 7 s on 16 vCPUs (AMD EPYC).", "r²SCAN+rVV10 single point with band energies (8 atoms, 256 k-points, bands at 72 k-points): 9 s on 16 vCPUs (AMD EPYC).", "r²SCAN+rVV10 single point with density of states (8 atoms, 5×5×5 k-mesh, 10×10×10 k-mesh for the density of states): 13 s on 4 vCPUs (AMD EPYC).", "r²SCAN+rVV10+SOC single point with density of states (8 atoms, 5×5×5 k-mesh, 10×10×10 k-mesh for the density of states): 13 s on 16 vCPUs (AMD EPYC).", "Together these used 13 vCPU-minutes."]}}